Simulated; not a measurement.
{"formula": "Ba3MgNb2O9", "space_group": "P-3m1", "property": "the electronic and static permittivities, Born charges and optical vibrations at Γ", "method": {"name": "the dielectric response, starting from the crystal as relaxed in BLYP", "program": "our DFT code", "run_in": "BLYP", "as_run": ["Our DFT code calculated the response to a field and the vibrations at Γ by perturbation theory in BLYP, for the relaxed crystal."], "by_quantity": ["birefringence: BLYP, of the electrons alone, at long wavelengths; in size", "refractive index: BLYP, of the electrons alone, at long wavelengths"], "in_general": "Perturbation theory gives the electronic permittivity and, except in most magnets, the Born charges. Where it can't take the ground state's functional, another stands in. Harmonic vibrations give the ions' part. Against measurements, r²SCAN's electronic permittivity was typically 5% off (HSE06's 2%), at worst 31% high or 66% low, and the top frequency 3%. Across 120 crystals, r²SCAN's static permittivity was typically 4% off below 20, and 21% above. Our DFT code gives the electrons' response and force constants. A repeat uses VASP. Our own scripts take slopes where runs give only forces or Berry phases, impose symmetry and sum rules, find the modes, and apply Gonze and Lee's formulas."}, "notes": ["Our DFT code calculated the response to a field and the vibrations at Γ by perturbation theory in BLYP, for the relaxed crystal."], "structure": {"cell": {"a": 5.889, "c": 7.227}, "sites": [["Ba", "1a", 0, 0, 0], ["Ba", "2d", "1/3", "2/3", 0.3318], ["Mg", "1b", 0, 0, 0.5], ["Nb", "2d", "1/3", "2/3", 0.8211], ["O", "3e", 0.5, 0, 0], ["O", "6i", 0.1725, 0.8275, 0.6752]], "relaxed_in": "BLYP", "starting_structure": "a measured one from the Crystallography Open Database"}, "values": {"electronic_permittivity": 4.7, "static_permittivity": 74.6, "refractive_index": 2.169, "birefringence": 0.041, "lowest_optical_vibration_at_Γ_in_cm⁻¹": 88, "highest_vibration_at_Γ_without_the_longitudinal_shift_in_cm⁻¹": 732, "highest_vibration_at_Γ_with_the_longitudinal_shift_in_cm⁻¹": 733}, "notes_on_the_results": {"notes": ["Electronic permittivity ε∞, with the ions held: 4.76 in the plane of a and b and 4.58 along c, with a mean of 4.70. Well below the gap and above the vibrations, the mean gives a refractive index of 2.169, and the birefringence is 0.041, with the lower index for a field along c.", "Born charges in e, as means over directions: Ba1 +2.70 (principal values +1.95, +3.08 and +3.08), Ba2 +2.78 (principal values +2.61, +2.61 and +3.13), Mg +2.96, Nb +6.51, O1 −2.96 (principal values −5.24, −1.86 and −1.79), O2 −2.56 (principal values −3.69, −2.00 and −1.99).", "Static permittivity, with the ions free and the cell held: 94.1 in the plane of a and b and 35.5 along c, with a mean of 74.6. Of the 69.9 that the ions add to the mean, 32.4 comes from the vibration at 104 cm⁻¹ (kinetic energy 58% O and 40% Ba), 16.5 from that at 98 cm⁻¹ (79% Ba and 19% O) and 7.43 from that at 165 cm⁻¹ (60% O and 33% Nb). The lowest vibration that adds 0.1 or more is at 88 cm⁻¹ (95% Ba), and adds 0.95. The polar vibrations' mean frequency, weighted by what each adds and taken over inverse squares, is 112 cm⁻¹.", "Optical vibrations at Γ, without the longitudinal shift, run from 88 to 732 cm⁻¹, and number 42. The lowest one's kinetic energy is 95% Ba, and the highest one's 94% O. With the field that a long polar wave brings, the highest frequency in any direction is 733 cm⁻¹."]}, "run_times": {"this_calculation": ["Our DFT code, BLYP DFPT Γ-point phonons, permittivity and Born charges with their ground state (15 atoms, 100 k-points, 100-point k-mesh for the density and further k-points of its own for the field's response): 64 s on 16 vCPUs (Intel Xeon)."]}}